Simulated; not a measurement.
{"formula": "Y2Pt4GaSn3", "space_group": "P-4m2", "property": "relaxed structure and formation energy", "method": {"name": "r²SCAN", "program": "our DFT code", "known_error": "On alloys and other crystals with few anions or none in our tests, it missed measured formation enthalpies by 0.05 eV per atom and volumes by 1.5% on average. Its competing phases and elements may have used any of our builds. Put on one zero, their energies agreed within 0.13 meV per atom in nine of ten, but about one magnetic run in fifty ended in another state."}, "notes": ["A learned potential took the relaxation's first steps, and DFT finished it. No distortion of lower symmetry was looked for, except any that an order of spins or orbitals brings, so the crystal may be unstable against one.", "The values with spin–orbit coupling rest on a further run, with no atom moved. All the others leave it out. In our tests on six compounds, our DFT code and VASP differed by 0.01 eV per atom on average in the coupling's effect on the formation energy.", "The hull is built from a list of measured and predicted phases of these elements, in the same method. Most of those were relaxed by a learned potential and then loosely by DFT, which in a few left the potential's cell as it was.", "In our tests the cohesive energies of 22 transition metals missed by 0.4 eV per atom on average, and a compound carries its elements' errors in proportion.", "The states at the Fermi level are averaged over about 0.1 eV.", "A label such as Pt1 counts that element's sites, in the structure's order.", "Our list of phases has no other structure of this formula, so none was compared.", "r²SCAN puts grey tin, the reference for Sn, about 0.1 eV per atom too far below white tin, the metal (against the real difference in Mehl et al., arXiv:2010.07168). So a metal's formation energy can be about 0.1 eV too high for each Sn atom, as our fit to measured intermetallics also finds, with a wide scatter. That changes its energy above the hull only where elemental Sn is a competing phase."], "structure": {"cell": {"a": 4.392, "c": 10.838}, "sites": [["Y", "2g", 0, 0.5, 0.254], ["Pt", "1a", 0, 0, 0], ["Pt", "1b", 0.5, 0.5, 0], ["Pt", "2g", 0, 0.5, 0.6289], ["Ga", "1c", 0.5, 0.5, 0.5], ["Sn", "1d", 0, 0, 0.5], ["Sn", "2g", 0, 0.5, 0.8648]], "relaxed_in": "r²SCAN", "before_relaxation": {"source": "a guess, made by putting other elements into a known structure and scaling its cell", "space_group": "P-4m2", "cell": {"a": 4.431, "c": 10.68}, "sites": [["Y", "2g", 0, 0.5, 0.2503], ["Pt", "1a", 0, 0, 0], ["Pt", "1b", 0.5, 0.5, 0], ["Pt", "2g", 0, 0.5, 0.6339], ["Ga", "1c", 0.5, 0.5, 0.5], ["Sn", "1d", 0, 0, 0.5], ["Sn", "2g", 0, 0.5, 0.8683]]}}, "values": {"formation_energy_eV_per_atom": -0.869, "energy_above_hull_meV_per_atom": 109, "cohesive_energy_eV_per_atom": 5.23, "band_gap_eV": 0.0, "states_at_fermi_level_per_eV_per_atom": 0.47, "unenhanced_sommerfeld_coefficient_mJ_per_K2_per_mol_of_atoms": 1.11, "density_g_per_cm3": 10.99, "volume_Å3_per_atom": 20.91, "magnetic_order": "none", "formation_energy_with_spin_orbit_eV_per_atom": -0.846, "band_gap_with_spin_orbit_eV": 0.0, "states_at_fermi_level_with_spin_orbit_per_eV_per_atom": 0.46, "dimensions_of_bonding": 3, "is_polar": false, "nearest_neighbours_Å": {"Pt–Sn": 2.56, "Pt–Ga": 2.6, "Y–Pt": 3.35}, "neighbours": {"Y": "8 Pt (4 at 3.35 and 4 at 3.52 Å), 6 Sn (4 at 3.36 and 2 at 3.45 Å) and 2 Ga at 3.45 Å", "Pt1 and Pt2": "4 Sn at 2.64 Å, 4 Pt at 3.11 Å and 4 Y at 3.52 Å", "Pt3": "3 Sn (1 at 2.56 and 2 at 2.60 Å), 2 Ga at 2.60 Å and 4 Y at 3.35 Å", "Ga": "4 Pt at 2.60 Å, 4 Sn at 3.11 Å and 4 Y at 3.45 Å [distorted cuboctahedron]", "Sn1": "4 Pt at 2.60 Å, 4 Ga at 3.11 Å and 4 Y at 3.45 Å [distorted cuboctahedron]", "Sn2": "5 Pt (1 at 2.56 and 4 at 2.64 Å) and 4 Y at 3.36 Å"}, "lowest_mixture_of_other_formulas": [{"formula": "YPtSn", "space_group": "P-62m", "share_of_atoms": 0.45, "formation_energy_eV_per_atom": -1.183, "structure_is_by_analogy": true}, {"formula": "PtSn", "space_group": "P6_3/mmc", "share_of_atoms": 0.275, "formation_energy_eV_per_atom": -0.607, "structure_is_from": "the Materials Project"}, {"formula": "Y4Pt7Ga6", "space_group": "Im-3m", "share_of_atoms": 0.212, "formation_energy_eV_per_atom": -1.127, "structure_is_from": "our own calculations"}, {"formula": "Pt2Ga2Sn", "space_group": "P6_3/mmc", "share_of_atoms": 0.062, "formation_energy_eV_per_atom": -0.634, "structure_is_from": "our own calculations"}], "energy_above_that_mixture_meV_per_atom": 109}, "notes_on_the_results": {"notes": ["The formation energy is relative to hcp Y (ferromagnetic in r²SCAN, unlike the real metal; the moments lower that metal by about 40 meV per Y atom), fcc Pt, α-Ga and grey Sn.", "No lower state came from starting with parallel or opposed spins."]}, "run_times": {"relaxation_and_ground_state": ["The learned potential PET-MAD, first guess at the structure, which DFT may not use (10 atoms): 13 s on 4 vCPUs (AMD EPYC).", "Our DFT code, r²SCAN single point, 8 runs: from 13 s (10 atoms, 144 k-points, light settings) to 54 s (20 atoms, 72 k-points, spin-polarised, light settings) on 4 vCPUs (AMD EPYC), summing to 3.5 min.", "Our DFT code, r²SCAN single point, 2 runs (20 atoms, 72 k-points, spin-polarised, light settings): 24 to 30 s each on 16 vCPUs (AMD EPYC).", "Our DFT code, r²SCAN relaxation (10 atoms, 196 k-points, 6 steps): 15 s on 16 vCPUs (AMD EPYC).", "Our DFT code, r²SCAN single point with band energies (10 atoms, 256 k-points, bands at 121 k-points): 14 s on 16 vCPUs (AMD EPYC).", "Our DFT code, r²SCAN single point with density of states (10 atoms, 147 k-points, 1,176-point k-mesh for the density of states): 13 s on 16 vCPUs (AMD EPYC).", "Our DFT code, r²SCAN+SOC single point with density of states (10 atoms, 147 k-points, 1,176-point k-mesh for the density of states): 40 s on 16 vCPUs (AMD EPYC).", "Together these used 51 vCPU-minutes."]}}